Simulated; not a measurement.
{"formula": "Sc3Hf3MnTe2", "space_group": "P-62m", "property": "magnetic ground state among collinear orders", "method": {"name": "r²SCAN", "program": "dft", "known_error": "On metals of V to Ni other than oxides and halides in our tests, it told rightly whether a magnet has a net moment or is an antiferromagnet in 82 of 96, made strong magnets' net moments 14% too large on average, and gave moments to 13 of 22 that have no magnetic order. Its competing phases and elements may have used any of our builds. Put on one zero, their energies agreed within 0.13 meV per atom in nine of ten, but about one magnetic run in fifty ended in another state."}, "notes": ["The moments are spins alone, and a site's is that within a sphere whose radius is about 0.4 of its atom's shortest bond.", "The values with spin–orbit coupling rest on a further run, with no atom moved and the spins started along c. All the others leave it out.", "The polarisation is averaged over about 0.1 eV.", "Moments that are too large can reverse the polarisation's sign, as they do in iron.", "In our tests r²SCAN made most magnetic metals' net moments too large, a few by over half. A weak moment can be several times too large, and even a large one may not be real."], "caution": "Some of these results are doubtful; see the notes after them.", "values": {"magnetic_order": "ferromagnetic", "kind_of_order_is_decided_in_this_method": true, "net_moment_μB_per_formula_unit": 3.14, "magnetisation_T": 0.19, "site_moments_μB": {"Sc": 0.08, "Mn": 2.75}, "spin_polarisation_at_fermi_level_percent": 3, "with_spin_orbit": {"sizes_of_spin_moments_μB": {"Mn": 2.77}, "net_spin_moment_μB_per_formula_unit": 3.31}, "without_it_on_the_same_k_points": {"sizes_of_spin_moments_μB": {"Mn": 2.78}, "net_spin_moment_μB_per_formula_unit": 3.35}, "list_of_orders": [{"order": "parallel spins", "energy_meV_per_magnetic_atom": 0}, {"order": "spins opposed in none of the Mn–Mn pairs at 3.88 Å and 1/3 at 7.65 Å", "energy_meV_per_magnetic_atom": 26}, {"order": "spins opposed in none of the Mn–Mn pairs at 3.88 Å and 2/3 at 7.65 Å", "energy_meV_per_magnetic_atom": 46}, {"order": "spins opposed in all of the Mn–Mn pairs at 3.88 Å and none at 7.65 Å", "energy_meV_per_magnetic_atom": 191}]}, "structure": {"cell": {"a": 7.654, "c": 3.875}, "sites": [["Sc", "3f", 0.3947, 0, 0], ["Hf", "3g", 0.7681, 0, 0.5], ["Mn", "1a", 0, 0, 0], ["Te", "2d", "1/3", "2/3", 0.5]], "relaxed_in": "r²SCAN", "starting_structure": "a calculated one from the Open Quantum Materials Database"}, "ground_state": {"method": "r²SCAN", "program": "dft", "energy_above_hull_meV_per_atom": 57}, "notes_on_the_results": {"notes": ["By their coarse meshes of k-points, the list's energies can be several meV off.", "This is the lowest state found from six collinear starts. The list's distances and energies, per Mn, are from rougher runs with fewer k-points, on the structure relaxed from parallel spins. With the two compared states relaxed and with the full k-points, the best other state of short period (spins opposed in none of the pairs at 3.88 Å and 2/3 at 7.65 Å) lies 47 meV per Mn higher. An order that turns over less often, as with two layers up and two down, or unevenly, as with one spin in four, lies closer to parallel spins, at +24 meV per Mn with the full k-points, but isn't counted as the best other state. The list leaves out further states, from +192 up."]}}